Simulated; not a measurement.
{"formula": "LaBiSb", "space_group": "Cmcm", "property": "Mössbauer parameters", "of": {"nucleus": "121Sb"}, "method": {"name": "r²SCAN+rVV10", "program": "dft", "known_error": "In our tests its isomer shifts missed 16 measured ones by 0.5 mm/s on average, and its quadrupole couplings missed 83 measured ones of various elements, three of them Sb's, by 10% in the median."}, "notes": ["The parameters are for atoms at rest. Velocities are for the γ ray of 37.13 keV. The coupling is eQVzz, for the ground level's tabulated quadrupole moment Q of −543 mb (Stone, IAEA, INDC(NDS)-0833, 2021).", "The isomer shift is against InSb, from the density at the nucleus by a straight line that is fitted to the measured shifts of 16 sites. In our tests that line put InSb itself at +0.47 mm/s, and not at zero. How well it ranks similar crystals hasn't been tested.", "Spin–orbit coupling is left out, which can move the gradients at and beside Bi and Sb. In our tests it moved some heavy elements' by next to nothing, and Bi's in Bi₂Se₃ by over half."], "caution": "The crystal's structure or ground state is in some doubt; see the notes after the results.", "structure": {"cell": {"a": 4.628, "b": 17.494, "c": 4.543}, "sites": [["La", "4c", 0, 0.1092, 0.25], ["Bi", "4c", 0, 0.4328, 0.25], ["Sb", "4c", 0, 0.7499, 0.25]], "relaxed_in": "r²SCAN+rVV10", "starting_structure": "a calculated one from the Alexandria database"}, "values": {"sites": {"Sb": {"isomer_shift_mm_per_s": -1.34, "quadrupole_coupling_mm_per_s": 13.98, "Vzz_1e21_V_per_m2": -31.9, "asymmetry": 0.03, "Vzz_axis": "along b"}}}, "ground_state": {"method": "r²SCAN+rVV10", "program": "dft", "energy_above_hull_meV_per_atom": 88, "magnetic_order": "none"}, "notes_on_the_results": {"notes": ["By Löwdin's projections, Sb's valence shell holds 1.68 s and 3.38 p electrons, of which the p orbital along the axis of Vzz holds 1.31 electrons, and the two across it 1.04 each on average. These counts move charge from anions to cations, so they compare only between sites with like neighbours, and to about 0.03 electron. In our tests such counts followed large changes of a gradient, but not always those of about 10%. In a few test crystals an s electron was worth about −19 mm/s of shift, and a p electron +1.", "The remaining notes are on the crystal's structure and ground state.", "Another structure of this formula, one from Alexandria in space group Cmcm too but with its atoms arranged differently, lies 27 meV per atom below the crystal."]}, "run_times": {"this_property": ["r²SCAN+rVV10 single point with electric field gradients, 2 runs (6 atoms): 8 s (1,050 k-points) and 11 s (2,160 k-points) on 16 vCPUs (AMD EPYC).", "r²SCAN+rVV10 single point (6 atoms, 512 k-points): 45 s on 4 vCPUs (Intel Xeon).", "Together these used 8.1 vCPU-minutes."]}}